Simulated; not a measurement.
{"formula": "Eu(OH)Cl", "space_group": "P6_3mc", "property": "relaxed structure and formation energy", "method": {"name": "r²SCAN", "program": "dft", "known_error": "On oxides and halides in our tests, it missed measured formation enthalpies by 0.07 eV per atom and volumes by 1% on average. Its competing phases and elements may have used any of our builds. Put on one zero, their energies agreed within 0.13 meV per atom in nine of ten, but about one magnetic run in fifty ended in another state."}, "notes": ["A learned potential took the relaxation's first steps, and DFT finished it. No distortion of lower symmetry was looked for, except any that an order of spins or orbitals brings, so the crystal may be unstable against one.", "The hull is built from a list of measured and predicted phases of these elements, in the same method. Most of those were relaxed by a learned potential and then loosely by DFT, which in a few left the potential's cell as it was.", "The formation energy leaves out zero-point energy, which matters with so much hydrogen.", "r²SCAN can make the volume of a compound of divalent Eu 5% too small.", "r²SCAN can choose the wrong magnetic order, or give one to a crystal that really has none."], "caution": "Some of these results are doubtful; see the notes after them.", "values": {"formation_energy_eV_per_atom": -2.291, "energy_above_hull_meV_per_atom": 0, "cohesive_energy_eV_per_atom": 4.46, "band_gap_eV": 0.62, "gap_is_direct": false, "least_direct_gap_eV": 0.71, "density_g_per_cm3": 4.72, "volume_Å3_per_atom": 17.99, "magnetic_order": "ferromagnetic", "kind_of_order_is_decided_in_this_method": true, "net_moment_μB_per_formula_unit": 7.0, "dimensions_of_bonding": 3, "is_polar": true, "nearest_neighbours_Å": {"O–H": 0.97, "Eu–O": 2.46, "H–Cl": 2.77}, "neighbours": {"Eu": "3 O at 2.46 Å and 4 Cl (3 at 3.02 and 1 at 3.06 Å)", "O": "1 H at 0.97 Å and 3 Eu at 2.46 Å", "H": "1 O at 0.97 Å, facing 3 Cl at 2.77 Å (O–H···Cl 121°)", "Cl": "3 H at 2.77 Å (bonded to other atoms) and 4 Eu (3 at 3.02 and 1 at 3.06 Å)"}, "lowest_mixture_of_other_formulas": [{"formula": "Eu2O2Cl", "space_group": "P-3m1", "share_of_atoms": 0.428, "formation_energy_eV_per_atom": -3.177, "structure_is_by_analogy": true}, {"formula": "EuCl2·2H2O", "space_group": "C2/c", "share_of_atoms": 0.355, "formation_energy_eV_per_atom": -1.633, "structure_is_by_analogy": true}, {"formula": "Eu6Cl13", "space_group": "C2/c", "share_of_atoms": 0.125, "formation_energy_eV_per_atom": -2.754, "structure_is_by_analogy": true}, {"formula": "H2", "share_of_atoms": 0.092}], "energy_above_that_mixture_meV_per_atom": -8}, "structure": {"cell": {"a": 4.104, "c": 9.864}, "sites": [["Eu", "2b", "1/3", "2/3", 0], ["O", "2a", 0, 0, 0.0665], ["H", "2a", 0, 0, 0.1645], ["Cl", "2b", "1/3", "2/3", 0.3098]], "relaxed_in": "r²SCAN", "before_relaxation": {"source": "a calculated one, made by putting other elements into a structure from the Materials Project or the Crystallography Open Database and relaxing it with the learned potential PET-OMat", "space_group": "P6_3mc", "cell": {"a": 4.148, "c": 9.917}, "sites": [["Eu", "2b", "1/3", "2/3", 0], ["O", "2a", 0, 0, 0.066], ["H", "2a", 0, 0, 0.1647], ["Cl", "2b", "1/3", "2/3", 0.3099]]}}, "notes_on_the_results": {"notes": ["Through its 3 O and 4 Cl, Eu shares edges with 6 Eu, and corners with 6 Eu.", "The formation energy is relative to distorted bcc Eu (antiferromagnetic in r²SCAN), O₂ molecules, H₂ molecules and Cl₂ molecules.", "Learned potentials relaxed some other structures of this formula and put them higher, and DFT didn't calculate them, so one may still be lower. The nearest is in space group Pnma, and is estimated to lie about 30 meV per atom higher.", "The relaxed crystal is itself among the listed phases, one built by analogy with a form of SrOHCl.", "Going by its formulas, the lowest mixture of competing phases holds more trivalent Eu than the crystal does. r²SCAN binds that ion too weakly, and so puts the crystal too low against that mixture.", "The band gap is indirect, from a point near k = (0.31, 0.31, 0) to Γ. Both edges of the gap belong to the majority spin. The least direct gap within one spin lies at Γ. r²SCAN puts europium's filled 4f states too high, so the real gap may be much wider than r²SCAN's. Here k is in the reciprocal axes of the conventional cell."]}, "run_times": {"relaxation_and_ground_state": ["r²SCAN single point, 10 runs (spin-polarised): from 12 s (8 atoms, 108 k-points) to 33 s (16 atoms, 54 k-points, light settings) on 4 vCPUs (Intel Xeon), summing to 3.6 min.", "r²SCAN single point, 4 runs (spin-polarised): from 10 s to 22 s (both of those: 32 atoms, 36 k-points, light settings) on 16 vCPUs, summing to 59 s.", "r²SCAN relaxation (8 atoms, 147 k-points, spin-polarised, 5 steps): 26 s on 4 vCPUs (Intel Xeon).", "r²SCAN single point with band energies (8 atoms, 324 k-points, bands at 106 k-points, spin-polarised): 16 s on 16 vCPUs (Intel Xeon).", "r²SCAN single point with band energies (8 atoms, 324 k-points, bands at 12 k-points, spin-polarised): 27 s on 4 vCPUs (Intel Xeon).", "Together these used 38 vCPU-minutes."]}}